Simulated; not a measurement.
{"formula": "K2SrHgF8", "space_group": "P2/m", "property": "refractive index and optical absorption", "method": {"name": "r²SCAN by independent particles, moved to HSE06's gap, without excitons, local fields, phonons or spin–orbit coupling", "program": "dft", "known_error": "We have no test on magnets, and in our tests on 54 other crystals with direct gaps over 1.2 eV, it missed the refractive index measured below the gap by 3% on average."}, "notes": ["The onsets share the error of HSE06's gap. We have no test on such magnets, and in our tests on 44 magnetic insulators of 3d metals HSE06 missed the measured gap by 0.7 eV on average.", "Coordinates of k are in the reciprocal axes of the conventional cell.", "The remaining notes are on the crystal's structure and ground state.", "r²SCAN can choose the wrong magnetic order, or give one to a crystal that really has none."], "caution": "Some of these results are doubtful; see the notes after them.", "structure": {"cell": {"a": 4.114, "b": 7.902, "c": 6.133, "beta": 95.8}, "sites": [["K", "2i", 0, 0.2518, 0], ["Sr", "1g", 0.5, 0, 0.5], ["Hg", "1h", 0.5, 0.5, 0.5], ["F", "2m", 0.023, 0, 0.7309], ["F", "2n", 0.0678, 0.5, 0.2945], ["F", "4o", 0.4438, 0.2853, 0.7062]], "relaxed_in": "r²SCAN", "starting_structure": "a calculated one from the Alexandria database"}, "values": {"refractive_index_at_long_wavelengths": 1.92, "electronic_permittivity": 3.73, "refractive_index_at_589_nm": 1.66, "refractive_index_at_589_nm_by_polarisation": {"along b": 1.38, "at 29° from a": 1.43, "at 35° from c": 2.16}, "birefringence_at_long_wavelengths": 0.421, "birefringence_at_589_nm": 0.781, "abbe_number": null, "onset_of_direct_absorption_at_1_per_μm_eV": 1.6, "onset_above_band_gap_eV": 0.14, "onset_of_direct_absorption_at_10_per_μm_eV": 1.71, "direct_absorption_at_589_nm_per_μm": 12, "efficiency_of_an_ideal_solar_cell_0.5_μm_thick_by_direct_absorption_percent": 27.0}, "ground_state": {"method": "r²SCAN", "program": "dft", "energy_above_hull_meV_per_atom": 71, "magnetic_order": "ferromagnetic", "kind_of_order_is_decided_in_this_method": false}, "notes_on_the_results": {"notes": ["Every transition is moved up by 1.03 eV, which makes the least direct gap 1.57 eV, as in HSE06. The band gap in HSE06 is 1.45 eV, and without phonons nothing is absorbed between the two.", "The transition across r²SCAN's least direct gap, at a point near k = (0.16, 0.5, −0.03), is forbidden or nearly so: its Kane energy 2|p|²/m is under 0.01 eV. No transition at that point up to 3.0 eV higher has a mean Kane energy of 1 eV.", "Some polarisation reaches 1 per μm at 1.57 eV, and at 1.90 eV all of them do, a spread of 0.33 eV. The first polarisation lies perpendicular to the bc plane and the last at 39° from a, 32° apart.", "Up to 9 eV, the mean ε₂, smoothed by 0.1 eV, has peaks of 5.1 at 1.8 eV, 3.9 at 3.1 eV, 3.9 at 4.4 eV and 0.64 at 8.5 eV.", "Light of 589 nm lies above the direct gap, so the index there is the real part of a complex one, which we haven't tested and which can change fast with the wavelength. The mean index doesn't rise from 656 nm to 486, where it is 2.33 and 1.64, so it has no Abbe number.", "The mean indices, the absorption, its onsets and the efficiency are from n and k averaged over the three principal polarisations, whose permittivities are the eigenvalues of the complex tensor. The electronic permittivity is the mean of those eigenvalues in the static limit, and so needn't be the mean index squared. At 589 nm the three polarisations have indices of 1.38, 1.44 and 2.15, and coefficients 4πk/λ of 24, 10 and 3.2 per μm. The onsets that are given for single polarisations are for linear ones, which needn't be these. Where the polarisations differ much, a real film or powder can be far from their mean, depending on its grains' size and orientation.", "Sunlight (AM1.5G) offers 30.8 mA/cm² above the band gap of 1.45 eV, of which a film 500 nm thick on a mirror, with no reflection at its front, absorbs 25.5 by direct transitions. With only the radiative loss of a perfect absorber with that gap, a film's efficiency would be 27.0%. That is as uncertain as the absorption near the edge.", "At photon energies where a polarisation has a negative ε₁ and an ε₂ under 0.05, it reflects light and hardly absorbs it, so its k counts as zero in the absorption, the onsets and the efficiency.", "The shift exceeds the gap that it corrects, so the strength of the absorption near the edge is uncertain. Where that absorption is strong, the index is uncertain too, even at long wavelengths. In a magnet one shift for all transitions is crude, and those within an ion's own shell, which colour many such crystals, are missing. If p, d or f levels of Hg form a band edge, spin–orbit coupling mixes them, which can brighten a weak or forbidden transition, though not one that parity forbids, and can shrink the spread between polarisations.", "The remaining notes are on the crystal's structure and ground state.", "The magnetic order is undecided, since the lowest states are too close to rank with confidence.", "In r²SCAN, a gap as narrow as this crystal's is often half the real one, or less."]}, "run_times": {"this_property": ["HSE06 single point with band energies (12 atoms, 45 k-points, bands at 9 k-points, spin-polarised): 37 s on 16 vCPUs (Intel Xeon).", "r²SCAN single point with independent-particle optics (12 atoms, 192 k-points, 99 bands, k·p interpolation between the k-points, spin-polarised): 29 s on 16 vCPUs (Intel Xeon).", "r²SCAN single point with independent-particle optics (12 atoms, 192 k-points, 1 k-point for the optics, 22 empty bands, spin-polarised): 35 s on 16 vCPUs (Intel Xeon).", "Together these used 27 vCPU-minutes."]}}